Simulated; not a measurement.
{"step": "Rh(EtCp)(CO)2* → Rh(cyclo[C(CHCH3)CHCHCHCH])(CO)2* + H*", "covered_by": "H*, 16 in the cell, or 10.2 a nm²", "abbreviations": {"EtCp": "ethylcyclopentadienyl, C7H9"}, "face": "Rh(111)", "about": "Part of a network of reactions for the thermal atomic layer deposition of Rh on itself. The slab was cut from the crystal at rev-vdW-DF2's lattice (a = 3.811 Å), and is 6.6 Å thick, with its lowest 50% of atoms held. In rev-vdW-DF2's tests of this slab with Cl, CO and an adatom, a finer k-mesh than the energies' moved an energy of adsorption by up to 0.01 eV (0.6%), a wider cell (where the site was the same) by 0.04 eV (2.1%), and more held layers by 0.06 eV (3.0%), where the percentages are of those energies' mean size. The clean slab has no moment in rev-vdW-DF2, but r²SCAN+rVV10 has a magnetic state that is 3 meV an atom lower, which isn't used.", "method": "Plane-wave PAW DFT in our DFT code. rev-vdW-DF2 made the structures and vibrations, from starts that learned potentials proposed, and r²SCAN+rVV10, optB88-vdW and RPBE are single points on those structures. optB88-vdW is close kin to rev-vdW-DF2, so their agreement shows little. RPBE has no dispersion, so it binds large fragments too weakly, to the slab and to each other. A star marks what is adsorbed. Energies are electronic, with no zero-point energy unless they say so. PET-MAD ran with D3 dispersion. The slab is Rh100, with its lowest 50 atoms held, in a cell of 1.57 nm² by 25 Å, with a dipole correction. Its k-mesh is 2×2 shifted for structures and 3×3 for energies, which are extrapolated from a Gaussian smearing of 0.2 eV. Each energy had a search for lower electronic states. rev-vdW-DF2's also tested for a magnet, and the other methods have spin only where it found one. In a bond or a structure the slab's atoms are marked (s) and the layer's (l), and z is from the slab's highest atom under the layer alone. Atoms count as bonded within 1.22 times the sum of their covalent radii plus 0.1 Å, and hollows of different stacking aren't told apart. Wavenumbers are with the slab held still, so by the reduced mass the stretch of a bond to one of its atoms is too low, by up to about half where that atom is much the lighter. The layer is held still too, so the stretch of a heavy atom's bond to one of its light atoms can be several times too low. The layer's copies are spectators, and whatever the equation names is added to them. Every structure has that same count, which stay whole on the slab but are arranged anew, and its energy is taken against the layer alone, as its own search arranged it, which needn't be the lowest way. What is added can squeeze the spectators into the rest of a small cell, which can cost more than on a wide face at this coverage. Only a metal atom that is added, bare or in a complex, may bond to spectators, and not if one of its ligands is their like. Any other bond to one counts as another species, and so as another step. Whether such a layer would form, or last at a process's temperature, isn't tested here. Each reactant and product is at its lowest found, in a cell of its own with the whole layer. But Rh(EtCp)(CO)2* was sought by landing the free molecule, so a lower form may lie behind a barrier. A path may pass through such a form, and the values still count from the given one.", "the_layer_alone_in_rev-vdW-DF2": {"copies_by_their_bonds": {"H to 3 Rh": 16}}, "search": "The learned potential PET-MAD began 18 scans and 40 guesses with the bonds half made, tried tops in 64 further arrangements of the spectators, and refined the lowest. DFT tried 3 of its lowest paths, and a lower one may exist. Moves between sites, of the spectators too, are taken to be faster than the step.", "known_errors": ["Against 15 barriers of small molecules on Ru, Rh, Ir and NiAl, derived from measurements (three are those of functionals that match molecular beams, one of them RPBE), the mean absolute error was 0.41 eV (46% of the mean size) in rev-vdW-DF2, 0.50 (55%) in r²SCAN+rVV10, 0.35 (39%) in optB88-vdW and 0.16 (18%) in RPBE. On average rev-vdW-DF2 put the 7 from the gas 0.56 eV (77%) too low, the 5 splittings on the surface 0.29 eV (31%) too low and the 3 recombinations 0.28 eV (22%) too high. In rev-vdW-DF2, 29 differences between them of over 0.2 eV (0.87 on average) were 58% off, and 86% had the right sign. So rev-vdW-DF2 missed our pass mark (0.2 eV and 25%, with differences under 50% off and 85% right in sign). RPBE met it. Trends between faces are barely tested. No measured case had a halogen, a precursor or a large ligand, or was on Mo or a silicide.", "In all 26 whole reactions that were checked against tabulated enthalpies (of metal halides, carbonyls and RuO₄), all four methods put the way from the gaseous precursor to the film too far uphill, by a mean 1.6 to 1.9 eV a molecule (47% to 57% of the mean size). Their spread doesn't show this error, and how it's shared among the steps is unknown.", "That check is of clean faces. Among spectators only two values were checked, water's binding among O on Ru and CO's barrier to burning among O on Rh (with 0.44 of a layer, against the measured 0.5), and the mean absolute error was 0.18 eV (20% of the mean size) in rev-vdW-DF2, 0.33 (37%) in r²SCAN+rVV10, 0.18 (21%) in optB88-vdW and 0.27 (30%) in RPBE. These are too few for a pass.", "A lower arrangement may exist. A fragment that is no step's reactant has seldom had such a start.", "Of 161 random states and tops on covered faces, a search twice as long from another seed found one lower by over 0.1 eV for 29 (18%), by 1.12 eV at most, and only a higher one for 25. It found one for 1 of the 2 that had none.", "In 14 random cases with no spin in the narrower cells, VASP's r²SCAN+rVV10 gave the saddles' heights over their two ends within 0.008 eV of this program's on average (1.0% of their mean size), and 0.04 eV at worst."], "outcome": "The top is a saddle that was converged on DFT's forces, with a negative curvature along its mode. DFT relaxations from its two sides gave the structures before and after it. Those could stop at 0.05 eV/Å, so either may be a shelf and no true minimum.", "top_above_the_reactants_eV": {"covered": {"rev-vdW-DF2": 0.56, "r²SCAN+rVV10": 0.52, "optB88-vdW": 0.64, "RPBE": 1.01, "range": "0.49 eV, 72% of their mean size (0.12 eV without RPBE)"}, "clean": {"rev-vdW-DF2": 0.53, "r²SCAN+rVV10": 0.5, "optB88-vdW": 0.62, "RPBE": 0.83}}, "top_above_the_free_molecule_eV": {"covered": {"rev-vdW-DF2": -2.55, "r²SCAN+rVV10": -3.11, "optB88-vdW": -2.5, "RPBE": -0.08, "range": "3.03 eV, 147% of their mean size (0.61 eV without RPBE)", "signs": "agree"}, "clean": {"rev-vdW-DF2": -2.84, "r²SCAN+rVV10": -3.39, "optB88-vdW": -2.8, "RPBE": -0.52}}, "rise_of_the_top_from_the_clean_face_eV": {"rev-vdW-DF2": 0.3, "r²SCAN+rVV10": 0.28, "optB88-vdW": 0.3, "RPBE": 0.44, "range": "0.16 eV, 48% of their mean size (0.02 eV without RPBE)", "signs": "agree"}, "entrance": "PET-MAD pressed the molecule through the layer onto the slab and lifted it off in several ways, and DFT relaxed only the highest point of the lowest one or two, with the height of its centre held and springs that keep its bonds from stretching far, which can raise it. A point whose layer then moved by over 0.8 Å is passed over, so the easiest way in may be lower. It lay 3.0 Å from the slab, and at -0.48 eV against the free molecule in rev-vdW-DF2. So no clear barrier over the gas was seen, but the potential may hide one further in.", "rates": {"about": "By transition-state theory, at kT/h over the highest in free energy of the top and the two sides, with no tunnelling, diffusion or count of equivalent paths. Where two fragments meet, a constant is per site, and is to be multiplied by both coverages. The adsorbate's atoms vibrate harmonically on a rigid slab, with imaginary modes and those under 50 cm⁻¹ raised to that, which understates the entropy of what is loosely bound. They leave out the layer's own vibrations and the entropy of its arrangements. The products apart have no energy here, so no rise to them is counted.", "°C": [200, 300, 400], "forward": {"rev-vdW-DF2_zero_point_change_to_the_top_eV": -0.19, "rev-vdW-DF2_prefactor_over_the_top_at_300_°C_per_s": "2.2e+12", "log10_rate_constant_per_s": {"rev-vdW-DF2": [8.3, 9.1, 9.6], "r²SCAN+rVV10": [8.8, 9.5, 10.0], "optB88-vdW": [7.5, 8.4, 9.0], "RPBE": [3.5, 5.1, 6.3], "range": [5.3, 4.4, 3.7], "range_without_RPBE": [1.3, 1.1, 1.0]}}, "from_the_gas": {"about": "Of an ideal gas that is trapped at every collision, and then either leaves or takes this step, on 15 sites a nm². It assumes a free way to where the path begins, which may be a ready hole in the layer, so the real chance may be orders of magnitude lower.", "collisions_per_site_and_s_at_10_Pa": [5100.0, 4600.0, 4300.0], "log10_chance_per_collision_if_the_way_in_is_free": {"rev-vdW-DF2": [0.0, 0.0, 0.0], "r²SCAN+rVV10": [0.0, 0.0, 0.0], "optB88-vdW": [0.0, 0.0, 0.0], "RPBE": [-4.2, -4.5, -4.7], "range": [4.2, 4.5, 4.7], "range_without_RPBE": [0.0, 0.0, 0.0]}}}, "in_rev-vdW-DF2": {"apart": {"Rh(EtCp)(CO)2*": "Rh to 3 Rh; C to 1 Rh (×2)", "H*": "H to 3 Rh"}, "along_the_path": {"before": {"eV_against_the_top_on_the_structures_mesh": -0.6, "parting_C6–H8_Å": 1.13, "bonded": "Rh to 3 Rh; C to 1 Rh (×2)"}, "top": {"eV_against_the_top_on_the_structures_mesh": 0.0, "parting_C6–H8_Å": 1.6, "bonded": "Rh to 3 Rh; C to 1 Rh (×3); H to 2 Rh"}, "after": {"eV_against_the_top_on_the_structures_mesh": -0.28, "parting_C6–H8_Å": 2.32, "bonded": "Rh to 3 Rh; C to 1 Rh (×3); H to 3 Rh"}}, "at_the_top": {"bonds_to_the_slab_Å": {"Rh1–Rh(s)": [2.61, 2.72, 2.73], "C6–Rh(s)": [2.39], "H8–Rh(s)": [1.67, 1.99], "C18–Rh(s)": [1.94], "C20–Rh(s)": [1.95]}, "own_bonds_Å": {"C2–C6": 1.52, "Rh1–C9": 2.43, "C6–C9": 1.46, "Rh1–C10": 2.26, "C9–C10": 1.45, "Rh1–C12": 2.23, "C10–C12": 1.43, "Rh1–C14": 2.24, "C12–C14": 1.43, "Rh1–C16": 2.34, "C9–C16": 1.43, "C14–C16": 1.43, "Rh1–C18": 2.07, "C18–O19": 1.18, "Rh1–C20": 2.07, "C20–O21": 1.18}, "bader_charge_e": -0.07, "bader_charges_e": {"Rh1": 0.42, "C2": 0.03, "C6": -0.07, "C9": -0.04, "C10": -0.1, "C12": -0.07, "C14": -0.07, "C16": -0.09, "C18": 0.84, "O19": -1.1, "C20": 0.84, "O21": -1.1}, "work_function_eV": {"the_layer_alone": 5.46, "with_it": 4.71}, "wavenumbers_cm-1": "870i 52 61 64 69 88 110 135 143 184 211 216 223 232 234 258 322 347 377 395 411 444 450 460 499 541 557 605 647 790 797 812 860 867 886 900 972 1006 1017 1036 1043 1067 1185 1224 1275 1318 1347 1356 1381 1419 1431 1442 1614 1795 1811 2922 2954 2985 3005 3117 3135 3144 3159", "to_the_nearest_spectators_Å": ["H8–H(l) 2.23", "H17–H(l) 2.60", "H5–H(l) 2.80"], "structure_Å": "Rh1 0.00 0.00 2.18; C2 -1.97 4.09 3.13; H3 -2.28 4.05 4.18; H4 -0.90 4.37 3.10; H5 -2.53 4.90 2.63; C6 -2.24 2.76 2.45; H7 -3.31 2.58 2.29; H8 -1.19 2.91 1.25; C9 -1.61 1.59 3.06; C10 -0.35 1.56 3.78; H11 0.32 2.40 3.91; C12 -0.19 0.27 4.38; H13 0.63 -0.03 5.03; C14 -1.27 -0.54 3.94; H15 -1.44 -1.59 4.19; C16 -2.13 0.26 3.12; H17 -3.06 -0.07 2.66; C18 1.99 0.54 2.05; O19 2.79 0.71 2.90; C20 0.61 -1.97 2.04; O21 0.92 -2.73 2.89; Rh(s) 0.33 -1.75 0.13; Rh(s) -1.04 0.60 -0.14; Rh(s) 1.69 0.61 0.13; Rh(s) -2.36 2.90 0.06; Rh(s) 0.33 2.91 -0.03; H(l) 0.37 4.48 0.94; H(l) -5.03 -0.15 0.95; H(l) -3.69 6.82 0.95"}}, "doubts": ["Some of these results are doubtful; see the notes after them."], "notes_on_the_results": {"doubts": ["On PET-MAD 13 of 112 starts of Rh(EtCp)(CO)2* on the clean face broke up, so it may split as it lands. Its state is only the lowest that stayed whole."]}, "run_times": ["a search for a fragment's layers with the learned potential PET-MAD (137 atoms): 1,607 s on 16 vCPUs (AMD EPYC).", "anneals by molecular dynamics, and relaxations with a learned potential, and not DFT (116 atoms): 69 s on one shared H100.", "relaxations with a learned potential, and not DFT (116 atoms): 1 s on one shared H100.", "rev-vdW-DF2 relaxation of a slab in our DFT code, 4 runs (116 atoms): 57 to 90 s each on 16 vCPUs (AMD EPYC).", "rev-vdW-DF2 single point on a slab in our DFT code, with a search for lower electronic states, 4 runs (116 to 137 atoms): 55 to 971 s each on 16 vCPUs (AMD EPYC).", "a search for a fragment's poses with the learned potential PET-MAD (121 atoms): 2,122 s on 16 vCPUs (AMD EPYC).", "a search for a step's saddles with the learned potential PET-MAD, 2 runs (121 to 137 atoms): 1,606 to 1,631 s each on 16 vCPUs (AMD EPYC, Intel Xeon).", "a search for a fragment's poses among spectators with the learned potential PET-MAD (137 atoms): 1,742 s on 16 vCPUs (Intel Xeon).", "rev-vdW-DF2 search for a saddle and its ends in our DFT code, with the learned potential PET-MAD choosing the steps (137 atoms): 1,769 s on 16 vCPUs (AMD EPYC).", "r²SCAN+rVV10 single point on a slab in our DFT code, with a search for lower electronic states, 2 runs (116 to 137 atoms): 367 to 1,466 s each on 16 vCPUs (AMD EPYC, Intel Xeon).", "optB88-vdW single point on a slab in our DFT code, with a search for lower electronic states, 2 runs (116 to 137 atoms): 78 to 130 s each on 16 vCPUs (AMD EPYC).", "RPBE single point on a slab in our DFT code, with a search for lower electronic states, 2 runs (116 to 137 atoms): 70 to 306 s each on 16 vCPUs (AMD EPYC, Intel Xeon).", "rev-vdW-DF2 force constants of an adsorbate by finite differences in our DFT code, 4 runs (137 atoms): 1,231 to 2,029 s each on 16 vCPUs (AMD EPYC, Intel Xeon)."]}